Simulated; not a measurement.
{"material": "amorphous SiO₂/largely crystalline HfO₂ with an oxide layer of 50% Li and 50% Nb", "family": "dipole layers between amorphous silica and largely crystalline hafnia", "design": {"dopant": "Li", "codopant": "Nb", "share": 50}, "added_cations_1e14_per_cm2": {"Li": 3.63, "Nb": 3.63}, "method": "Learned potentials made this structure. NEP89 quenched the two films, and PET-MAD relaxed them, and then, with every mass set to 25 u, melted the middle of the stack at 5000 K, held it at 3200 K for 4.5 ps, cooled it to 1400 K in 9 ps and then to 100 K, and relaxed it. r²SCAN at 500 eV (PAW, Γ point, dipole correction) then relaxed it for up to 12 steps, towards 0.12 eV/Å. Atoms tagged 0 stayed where the potentials put them, and those tagged 2 moved as one body. The undoped stacks' and crystalline oxides' values were calculated beforehand in the DFT code, with the same PAW files. A threshold shift is the vacuum step of a blank, which is the same stack with a layer of HfO₂, less this stack's.", "check_against_measurements": "This method missed its check: for six elements, differences between mean shifts were 0.32 V off, where 0.25 was allowed and predicting no change gives 0.44. That supports a large change's direction, and not its size. The other quantities are unchecked. No measured shift was compared for Li. No measured shift was compared for Nb.", "limits": "There is no silicon channel, gate metal or fixed charge, and the layer was put at the interface by hand. The potentials have no explicit long-range electrostatics. PET-MAD's energies favour large dipoles more than r²SCAN's do, so it probably exaggerates differences between layers. The slab's free faces can set its gap. The melt's height is fixed by an assumed volume for each oxide, which the added thickness mostly repeats.", "note": "This is one small glass. Its step scatters from glass to glass by 0.6 to 1.2 V, depending on the layer, so only the mean of many is a prediction. A state's shares are as the DFT code divides it among the atoms, and another division would give other shares.", "zero_of_the_shifts": "The blank only adds HfO₂ to HfO₂, which should shift nothing, yet its vacuum step lies 0.26 ± 0.05 V from that of the stack with no layer, for an unknown cause. So the zero of these shifts is unsure by about that much, and those from the blank were mostly more negative than the measured ones.", "threshold_shift_of_all_cells_V": {"mean": -0.575, "standard_error": 0.079, "cells": 125, "mean_from_the_stack_with_no_layer": -0.315}, "r2SCAN": {"vacuum_step_hafnia_less_silica_eV": -1.016, "slab_gap_eV": 3.412, "highest_filled_state_shares": {"O": 0.94, "Si": 0.01, "Hf": 0.01, "Nb": 0.02, "Li": 0.01}, "lowest_empty_state_shares": {"O": 0.31, "Si": 0.01, "Hf": 0.03, "Nb": 0.65, "Li": 0.01}, "threshold_shift_V": 0.05, "largest_force_left_eV_per_angstrom": 0.056, "dopants": {"Li": {"effective_coordination_number": 3.58, "oxygen_bond_angstrom": 2.011, "share_of_its_oxygens_on_Si": 0.5, "share_of_its_oxygens_on_Hf": 0.43}, "Nb": {"effective_coordination_number": 5.11, "oxygen_bond_angstrom": 1.958, "share_of_its_oxygens_on_Si": 0.48, "share_of_its_oxygens_on_Hf": 0.52}}, "Si_O_Si_bridges": 41, "oxygens_on_one_Si": 15, "O_O_bonds": 0}, "HSE06_on_that_structure": {"vacuum_step_hafnia_less_silica_eV": -1.123, "slab_gap_eV": 4.516}, "structure_from_the_learned_potentials": {"cell_angstrom": [10.5, 10.5, 29.0], "elements": "O Si Si Si O O O Si O O O O O O O Si O O Si Si O O Si O O Si O O Si O Si O Si O Si O O O Si O O O O O Si Si O O O Si O O O O Si O O Si O O O O O Si O Si O Si Si Si O O O O Hf O O O Hf Hf O Hf O Hf Hf O O Hf O O O O Hf O O O O Hf Hf O O O Hf O O Hf O O O O Hf O Hf Hf O O Hf Hf Hf O O O O O O O O O Hf O O Hf Hf Hf Hf O O O O Hf O O O O Nb O O O O O O Li Nb Nb Li O Li O Nb O O Li O O", "tags": "00010101100101010011101101110001011110000001000010010101011110101100010112121211111222221212111212222222112122211212121121221211112122121122211111111111111111111111", "positions_angstrom": [[7.743, 0.365, 5.795], [9.655, 6.299, 8.414], [7.18, 1.645, 6.67], [8.602, 6.907, 11.307], [1.966, 5.513, 5.997], [2.895, 3.926, 10.005], [10.245, 7.582, 7.629], [2.315, 9.393, 10.614], [1.612, 0.283, 11.104], [6.762, 8.245, 5.601], [7.498, 1.3, 8.248], [9.724, 10.233, 10.23], [8.402, 5.485, 7.763], [5.903, 2.091, 14.173], [0.429, 5.288, 8.336], [10.321, 6.468, 16.327], [3.124, 0.401, 7.022], [3.268, 7.054, 7.759], [1.173, 9.2, 15.428], [3.604, 3.708, 11.484], [7.248, 5.953, 11.49], [9.973, 4.476, 6.044], [5.598, 6.202, 11.348], [5.37, 7.549, 12.198], [5.882, 6.712, 7.588], [0.834, 7.609, 12.717], [7.965, 8.358, 11.067], [7.133, 0.007, 10.367], [1.796, 0.036, 7.891], [5.55, 1.588, 6.471], [4.544, 6.226, 8.346], [1.534, 8.155, 11.319], [3.195, 3.532, 8.438], [9.347, 6.509, 9.952], [9.475, 2.777, 12.363], [6.416, 10.117, 15.206], [6.212, 4.08, 16.086], [1.057, 1.199, 8.786], [6.973, 10.341, 8.797], [4.412, 6.795, 5.461], [4.245, 4.676, 7.964], [9.366, 8.758, 5.609], [4.045, 2.17, 8.547], [4.782, 4.896, 11.883], [7.913, 9.271, 6.19], [8.308, 4.665, 6.366], [7.144, 5.593, 5.562], [2.264, 9.379, 8.937], [10.154, 2.167, 10.996], [2.872, 6.86, 6.182], [5.365, 10.351, 8.439], [4.938, 6.482, 9.889], [7.734, 9.245, 7.838], [3.862, 9.479, 11.179], [6.051, 6.814, 5.976], [0.868, 0.347, 15.513], [7.751, 3.126, 6.34], [8.431, 9.884, 11.16], [1.023, 8.777, 13.841], [0.652, 5.68, 17.56], [1.587, 6.25, 13.177], [1.903, 3.441, 7.426], [9.754, 7.202, 12.429], [0.908, 4.65, 6.903], [2.335, 3.806, 12.54], [4.836, 9.042, 12.444], [0.64, 10.018, 6.92], [0.274, 8.526, 6.429], [4.538, 0.976, 7.589], [0.368, 0.917, 10.267], [1.712, 7.989, 5.791], [8.573, 10.396, 12.67], [6.464, 5.597, 18.03], [2.133, 5.776, 21.718], [10.153, 2.285, 19.311], [10.106, 2.281, 21.511], [4.494, 2.412, 11.594], [2.134, 9.276, 21.72], [4.735, 2.225, 19.323], [4.92, 5.57, 19.352], [1.197, 3.602, 15.329], [10.007, 5.808, 19.397], [0.336, 7.995, 16.158], [3.6, 9.275, 23.118], [6.264, 0.532, 22.016], [7.379, 2.283, 21.718], [4.851, 5.781, 21.534], [6.264, 7.53, 22.016], [8.641, 1.592, 18.185], [4.894, 0.529, 23.49], [2.733, 9.152, 16.026], [7.71, 4.032, 23.535], [1.387, 9.23, 19.436], [6.079, 3.849, 19.763], [0.891, 4.051, 19.746], [7.376, 9.282, 21.721], [5.831, 7.577, 19.652], [3.599, 2.275, 23.118], [8.856, 2.28, 23.099], [10.149, 7.53, 23.465], [7.708, 0.533, 23.534], [10.105, 5.779, 21.511], [3.598, 5.775, 23.116], [4.851, 9.281, 21.535], [0.759, 7.396, 19.886], [2.428, 0.838, 17.095], [2.451, 7.525, 23.534], [8.531, 7.067, 19.549], [2.452, 4.025, 23.534], [4.895, 7.527, 23.491], [1.02, 0.525, 21.999], [6.082, 2.055, 17.659], [10.21, 2.179, 15.707], [1.02, 4.025, 21.996], [3.451, 0.583, 18.906], [2.451, 0.525, 23.539], [7.418, 3.676, 17.767], [8.856, 5.779, 23.098], [2.26, 4.241, 18.096], [3.537, 3.94, 19.667], [10.15, 4.027, 23.467], [9.909, 4.369, 12.428], [10.147, 0.53, 23.466], [4.895, 4.029, 23.492], [8.217, 9.231, 17.635], [4.852, 2.282, 21.535], [5.91, 0.603, 19.945], [3.643, 5.649, 17.813], [4.805, 9.422, 19.402], [5.366, 7.578, 16.085], [2.134, 2.274, 21.72], [7.406, 7.473, 18.068], [1.019, 7.526, 21.996], [8.855, 9.28, 23.098], [7.347, 0.342, 17.092], [7.378, 5.781, 21.719], [0.904, 2.32, 17.611], [8.913, 4.067, 19.151], [7.71, 7.53, 23.533], [6.264, 4.031, 22.017], [10.105, 9.28, 21.511], [8.853, 3.514, 16.336], [0.755, 0.657, 19.961], [10.323, 2.357, 13.693], [4.841, 2.798, 15.693], [8.781, 6.438, 16.91], [3.816, 3.97, 14.94], [5.918, 10.254, 12.586], [3.159, 8.43, 19.235], [3.515, 2.758, 17.419], [5.581, 9.688, 17.568], [6.003, 3.165, 12.491], [4.673, 9.194, 15.701], [0.948, 4.482, 13.658], [8.431, 5.036, 15.317], [1.127, 9.918, 17.72], [5.048, 5.713, 16.327], [4.043, 0.858, 15.852], [7.192, 0.761, 13.784], [8.401, 1.017, 15.352], [4.135, 9.003, 13.878], [4.999, 0.808, 11.034], [10.237, 5.677, 14.93], [7.907, 2.441, 12.605]]}, "structure_after_r2SCAN": {"cell_angstrom": [10.5, 10.5, 29.0], "elements": "O Si Si Si O O O Si O O O O O O O Si O O Si Si O O Si O O Si O O Si O Si O Si O Si O O O Si O O O O O Si Si O O O Si O O O O Si O O Si O O O O O Si O Si O Si Si Si O O O O Hf O O O Hf Hf O Hf O Hf Hf O O Hf O O O O Hf O O O O Hf Hf O O O Hf O O Hf O O O O Hf O Hf Hf O O Hf Hf Hf O O O O O O O O O Hf O O Hf Hf Hf Hf O O O O Hf O O O O Nb O O O O O O Li Nb Nb Li O Li O Nb O O Li O O", "tags": "00010101100101010011101101110001011110000001000010010101011110101100010112121211111222221212111212222222112122211212121121221211112122121122211111111111111111111111", "positions_angstrom": [[7.743, 0.365, 5.795], [9.655, 6.299, 8.414], [7.18, 1.645, 6.67], [8.555, 6.856, 11.282], [1.966, 5.513, 5.997], [2.851, 3.935, 9.981], [10.245, 7.582, 7.629], [2.261, 9.323, 10.604], [1.588, 0.224, 11.103], [6.762, 8.245, 5.601], [7.498, 1.3, 8.248], [9.743, 10.118, 10.192], [8.402, 5.485, 7.763], [5.756, 1.939, 13.948], [0.429, 5.288, 8.336], [9.838, 6.272, 16.022], [3.124, 0.401, 7.022], [3.268, 7.054, 7.759], [0.872, 9.086, 15.493], [3.527, 3.662, 11.46], [7.222, 5.874, 11.453], [9.973, 4.476, 6.044], [5.578, 6.113, 11.327], [5.347, 7.436, 12.208], [5.882, 6.712, 7.588], [0.746, 7.585, 12.73], [7.894, 8.296, 10.99], [7.166, 0.011, 10.353], [1.796, 0.036, 7.891], [5.55, 1.588, 6.471], [4.544, 6.226, 8.346], [1.494, 8.09, 11.332], [3.195, 3.532, 8.438], [9.345, 6.491, 9.946], [9.391, 2.755, 12.232], [6.239, 9.964, 15.044], [6.117, 3.883, 15.769], [1.057, 1.199, 8.786], [6.973, 10.341, 8.797], [4.412, 6.795, 5.461], [4.245, 4.676, 7.964], [9.366, 8.758, 5.609], [4.045, 2.17, 8.547], [4.757, 4.808, 11.841], [7.913, 9.271, 6.19], [8.308, 4.665, 6.366], [7.144, 5.593, 5.562], [2.264, 9.379, 8.937], [10.084, 2.076, 10.918], [2.872, 6.86, 6.182], [5.365, 10.351, 8.439], [4.924, 6.458, 9.886], [7.734, 9.245, 7.838], [3.836, 9.361, 11.069], [6.051, 6.814, 5.976], [0.714, 0.316, 15.288], [7.751, 3.126, 6.34], [8.43, 9.8, 11.108], [0.89, 8.749, 13.836], [0.112, 5.489, 17.292], [1.439, 6.199, 13.237], [1.903, 3.441, 7.426], [9.674, 7.195, 12.41], [0.908, 4.65, 6.903], [2.257, 3.785, 12.498], [4.77, 8.923, 12.344], [0.64, 10.018, 6.92], [0.274, 8.526, 6.429], [4.538, 0.976, 7.589], [0.352, 0.842, 10.241], [1.712, 7.989, 5.791], [8.54, 10.303, 12.625], [6.025, 5.366, 17.749], [1.678, 5.566, 21.416], [9.796, 2.119, 19.077], [9.651, 2.07, 21.209], [4.382, 2.34, 11.53], [1.679, 9.066, 21.419], [4.322, 2.052, 19.03], [4.47, 5.376, 19.022], [1.073, 3.58, 15.351], [9.556, 5.623, 19.132], [-0.008, 7.73, 15.878], [3.144, 9.065, 22.816], [5.809, 0.322, 21.714], [6.924, 2.073, 21.417], [4.396, 5.571, 21.232], [5.809, 7.32, 21.714], [8.237, 1.399, 18.073], [4.439, 0.319, 23.189], [2.553, 9.021, 15.901], [7.254, 3.822, 23.233], [0.922, 9.015, 19.059], [5.652, 3.642, 19.491], [0.497, 3.865, 19.437], [6.921, 9.071, 21.419], [5.367, 7.359, 19.346], [3.144, 2.064, 22.816], [8.401, 2.07, 22.797], [9.693, 7.32, 23.164], [7.253, 0.323, 23.232], [9.65, 5.569, 21.209], [3.143, 5.565, 22.814], [4.396, 9.07, 21.233], [0.308, 7.219, 19.592], [2.216, 0.709, 16.757], [1.996, 7.314, 23.232], [8.045, 6.802, 19.081], [1.996, 3.815, 23.232], [4.44, 7.316, 23.189], [0.564, 0.315, 21.697], [5.715, 1.912, 17.376], [10.011, 2.105, 15.568], [0.564, 3.815, 21.694], [3.074, 0.371, 18.582], [1.996, 0.315, 23.237], [7.063, 3.501, 17.602], [8.401, 5.569, 22.796], [1.81, 4.065, 17.675], [3.11, 3.739, 19.292], [9.694, 3.817, 23.165], [9.86, 4.326, 12.212], [9.692, 0.32, 23.165], [4.44, 3.819, 23.19], [7.965, 9.005, 17.373], [4.397, 2.072, 21.233], [5.482, 0.406, 19.65], [3.197, 5.482, 17.468], [4.382, 9.207, 19.145], [5.202, 7.4, 15.899], [1.679, 2.064, 21.418], [6.894, 7.312, 17.602], [0.564, 7.316, 21.694], [8.4, 9.069, 22.797], [7.102, 0.127, 16.936], [6.923, 5.57, 21.417], [0.598, 2.091, 17.414], [8.496, 3.865, 19.007], [7.254, 7.32, 23.231], [5.809, 3.821, 21.715], [9.649, 9.07, 21.209], [8.646, 3.35, 16.28], [0.347, 0.414, 19.63], [10.25, 2.406, 13.586], [4.701, 2.626, 15.468], [8.24, 6.318, 16.39], [3.715, 3.889, 14.789], [5.848, 10.122, 12.466], [2.705, 8.263, 18.921], [3.187, 2.573, 17.082], [5.366, 9.431, 17.391], [5.953, 3.062, 12.334], [4.456, 9.044, 15.523], [0.8, 4.413, 13.587], [7.958, 4.735, 15.112], [0.721, 9.597, 17.243], [4.591, 5.509, 15.902], [3.898, 0.67, 15.617], [7.09, 0.631, 13.668], [8.232, 0.88, 15.248], [3.948, 8.891, 13.712], [4.854, 0.721, 10.989], [9.861, 5.394, 14.671], [7.843, 2.363, 12.516]]}, "run_times": ["melt and quench of 2 cells with the learned potential PET-MAD, 64 runs (164 atoms): 2,127 to 5,883 s each on 4 vCPUs (AMD EPYC, Intel Xeon).", "r²SCAN relaxation, 125 runs (164 atoms): 100 to 627 s each on 16 vCPUs (AMD EPYC, Intel Xeon).", "HSE06 single point, 4 runs (164 atoms): 667 to 823 s each on 16 vCPUs (AMD EPYC, Intel Xeon)."]}